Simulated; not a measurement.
{"formula": "MgCoSi", "space_group": "Pnma", "property": "relaxed structure and formation energy", "method": {"name": "r²SCAN", "program": "dft", "known_error": "On alloys and other crystals with few anions or none in our tests, it missed measured formation enthalpies by 0.05 eV per atom and volumes by 1.5% on average. Its competing phases and elements may have used any of our builds. Put on one zero, their energies agreed within 0.13 meV per atom in nine of ten, but about one magnetic run in fifty ended in another state."}, "notes": ["A learned potential took the relaxation's first steps, and DFT finished it. No distortion of lower symmetry was looked for, except any that an order of spins or orbitals brings, so the crystal may be unstable against one.", "The hull is built from a list of measured and predicted phases of these elements, in the same method. Most of those were relaxed by a learned potential and then loosely by DFT, which in a few left the potential's cell as it was.", "In our tests the cohesive energies of 22 transition metals missed by 0.4 eV per atom on average, and a compound carries its elements' errors in proportion.", "The states at the Fermi level are averaged over about 0.1 eV.", "The formation energy is relative to hcp Mg, ferromagnetic fcc Co (lower in r²SCAN than its usual form) and diamond Si.", "r²SCAN puts the magnetic metals Cr, Fe and Co too low in energy beside many of their compounds, so one that has been made can seem unstable, most of all where that element is among its competing phases. In our tests, the formation energies of CoSb, Co₂P, Zr₂Co, HfCo₂, FeGe, FeSi and Cr₃Si lay about 0.1 to 0.2 eV per atom above measured ones, but those of Pt's alloys with Cr or Fe (CrPt₃, FePt, FePt₃ and Fe₃Pt) lay about as far below."], "structure": {"cell": {"a": 6.421, "b": 3.882, "c": 6.594}, "sites": [["Mg", "4c", 0.0042, 0.25, 0.1787], ["Co", "4c", 0.354, 0.25, 0.9476], ["Si", "4c", 0.2016, 0.25, 0.6222]], "relaxed_in": "r²SCAN", "before_relaxation": {"source": "a calculated one from the Alexandria database", "space_group": "Pnma", "cell": {"a": 6.463, "b": 3.913, "c": 6.656}, "sites": [["Mg", "4c", 0.0034, 0.25, 0.1783], ["Co", "4c", 0.3527, 0.25, 0.9468], ["Si", "4c", 0.2019, 0.25, 0.6224]]}}, "values": {"formation_energy_eV_per_atom": -0.308, "energy_above_hull_meV_per_atom": 11, "cohesive_energy_eV_per_atom": 4.01, "band_gap_eV": 0.0, "states_at_fermi_level_per_eV_per_atom": 0.53, "unenhanced_sommerfeld_coefficient_mJ_per_K2_per_mol_of_atoms": 1.25, "density_g_per_cm3": 4.5, "volume_Å3_per_atom": 13.7, "magnetic_order": "none", "dimensions_of_bonding": 3, "is_polar": false, "nearest_neighbours_Å": {"Co–Si": 2.28, "Mg–Co": 2.65}, "neighbours": {"Mg": "6 Co (4 at 2.65 to 2.78 and 2 at 3.12 Å), 5 Si (2 at 2.69, 2 at 2.73 and 1 at 2.78 Å) and 2 Mg at 3.05 Å [1 more Si at 3.19 Å]", "Co": "4 Si (3 at 2.28 and 1 at 2.36 Å), 6 Mg (4 at 2.65 to 2.78 and 2 at 3.12 Å) and 2 Co at 2.79 Å", "Si": "4 Co (3 at 2.28 and 1 at 2.36 Å) and 5 Mg (2 at 2.69, 2 at 2.73 and 1 at 2.78 Å) [1 more Mg at 3.19 Å]"}, "shortest_distances_of_other_pairs_Å": {"Si–Si": 3.61}, "lowest_mixture_of_other_formulas": [{"formula": "CoSi", "space_group": "P2_13", "share_of_atoms": 0.667, "formation_energy_eV_per_atom": -0.479, "structure_is_from": "the Materials Project"}, {"formula": "Mg", "share_of_atoms": 0.333}], "energy_above_that_mixture_meV_per_atom": 11}, "notes_on_the_results": {"notes": ["Another structure of this formula, one built by analogy with a form of MgCoGe, in space group P4/nmm, lies 10 meV per atom below the crystal. That structure has a formation energy of −0.318 eV per atom and 14.5 Å³ per atom, and is listed with 6 atoms in its primitive cell. On its own mesh of k-points, that structure's gap is zero in r²SCAN.", "No lower state came from starting with parallel or opposed spins."]}, "run_times": {"relaxation_and_ground_state": ["The learned potential PET-OMat, first guess at the structure, which DFT may not use (12 atoms): 13 s on 4 vCPUs (AMD EPYC).", "r²SCAN single point, 8 runs (12 atoms): from 9 s (192 k-points, light settings) to 28 s (192 k-points, spin-polarised, light settings) on 4 vCPUs (AMD EPYC), summing to 2.6 min.", "r²SCAN single point, 3 runs (spin-polarised, light settings): from 10 s (12 atoms, 192 k-points) to 19 s (24 atoms, 96 k-points) on 16 vCPUs (AMD EPYC), summing to 42 s.", "r²SCAN relaxation (12 atoms, 224 k-points, 5 steps): 9 s on 16 vCPUs (AMD EPYC).", "r²SCAN single point with band energies (12 atoms, 270 k-points, bands at 238 k-points): 9 s on 16 vCPUs (AMD EPYC).", "Together these used 27 vCPU-minutes."]}}